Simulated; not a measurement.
{"formula": "MgZnTe2", "space_group": "I-42d", "property": "surface energy and band edges", "of": {"face": "(1 0 1)", "termination": "half a plane of Te, with Mg at 0.70 Å beneath it as cut"}, "method": {"name": "r²SCAN+rVV10 on a slab, with HSE06 for the band edges that are marked so", "program": "dft", "known_error": "In our tests on ten faces, ionisation energies were on average 0.4 eV off in HSE06 and 0.8 in r²SCAN, and up to 1.1 and 1.7 too low (MgO), and seven faces' affinities 0.3 and 0.4 eV off on average, and up to 0.9 and 1.2; the surface energy is untested."}, "notes": ["The band edges are the crystal's own, and leave out the face's states in the gap.", "The cut leaves half of one plane on each side, and a face that ends in a whole plane can have very different values.", "The cut breaks 6.9 Mg–Te (2.78 Å) and 2.3 Zn–Te (2.65 Å) bonds per nm², for the two new faces together.", "The slab is bare and stoichiometric. A learned potential (PET-OMat) chose its cut and starting positions, from which r²SCAN+rVV10 relaxed it, with its middle held. A reconstruction may have been missed.", "The remaining notes are on the crystal's structure and ground state.", "The gap in r²SCAN+rVV10 is typically 20 to 30% too narrow, by our tests.", "With spin–orbit coupling a gap in r²SCAN+rVV10 is usually too narrow, so it needn't be nearer the real one than the gap without."], "caution": "Some of these results are doubtful; see the notes after them.", "structure": {"cell": {"a": 6.289, "c": 12.42}, "sites": [["Mg", "4a", 0, 0, 0], ["Zn", "4b", 0, 0, 0.5], ["Te", "8d", 0.2686, 0.25, 0.125]], "relaxed_in": "r²SCAN+rVV10", "starting_structure": "a calculated one from the Alexandria database", "slab": {"atoms": 64, "thickness_A": 22.4, "surface_cell": {"a": 6.29, "b": 13.92, "gamma": 90.0}}}, "values": {"surface_energy_J_per_m2": 0.56, "ionisation_energy_eV": 5.93, "electron_affinity_eV": 3.49, "ionisation_energy_hse06_eV": 6.19, "electron_affinity_hse06_eV": 3.4, "gap_at_face_eV": 2.33, "filled_surface_states_above_valence_top_eV": 0.11, "tensile_surface_stress_averaged_over_directions_N_per_m": 0.1, "outer_atoms_move_out_from_slab_middle_A": {"Te": 0.07}}, "ground_state": {"method": "r²SCAN+rVV10", "program": "dft", "energy_above_hull_meV_per_atom": 16, "magnetic_order": "none"}, "notes_on_the_results": {"notes": ["Relaxing forms new Mg–Te bonds of 2.65 Å in place of severed ones.", "It moves Mg atoms by up to 5.0 Å, so the values are of a face that has rearranged, and may no longer end as it was cut.", "The values leave out spin–orbit coupling, which takes the crystal's gap from 2.44 to 2.18 eV, and can move both band edges."]}, "run_times": {"this_property": ["The learned potential PET-OMat, first guess at the structure, which DFT may not use (8 atoms): 11 s on 4 vCPUs (Intel Xeon).", "The learned potential PET-OMat, screening and relaxations of candidate slabs, 3 runs (at most 128 atoms): from 39 s (1 face) to 9.1 min (13 faces) on 16 vCPUs, summing to 12 min.", "r²SCAN+rVV10 relaxation in a fixed cell, 6 runs (cell with vacuum): from 28 s (40 atoms, 3 k-points, 4 steps) to 3.1 min (48 atoms, 6 k-points, 16 steps) on 16 vCPUs (AMD EPYC), summing to 7.5 min.", "r²SCAN+rVV10 single point, 7 runs (cell with vacuum): from 19 s (24 atoms, 9 k-points) to 92 s (64 atoms, 8 k-points) on 16 vCPUs (AMD EPYC), summing to 5.4 min.", "r²SCAN+rVV10 single point, 5 runs: from 11 s (8 atoms, 54 k-points) to 32 s (40 atoms, 2 k-points, cell with vacuum) on 4 vCPUs (AMD EPYC), summing to 1.9 min.", "r²SCAN+rVV10 single point with band energies, 3 runs (cell with vacuum): from 83 s (40 atoms, 9 k-points, bands at 20 k-points) to 3.1 min (64 atoms, 8 k-points, bands at 14 k-points) on 16 vCPUs (AMD EPYC), summing to 7.0 min.", "r²SCAN+rVV10 single point with band energies, 2 runs (8 atoms, bands at 1 k-point): 8 s (32 k-points) and 9 s (75 k-points) on 4 vCPUs (AMD EPYC).", "HSE06 single point with band energies (8 atoms, 75 k-points, bands at 3 k-points): 29 s on 16 vCPUs (AMD EPYC).", "HSE06 single point, 2 runs (cell with vacuum): 8.2 min (24 atoms, 4 k-points) and 31 min (40 atoms, 2 k-points) on 16 vCPUs (AMD EPYC).", "HSE06 single point (48 atoms, 2 k-points, cell with vacuum): 11 min on 32 vCPUs (AMD EPYC).", "Together these used 25 vCPU-hours.", "These runs were for 3 cuts of its faces together."]}}